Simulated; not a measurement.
{"formula": "Rb2O", "space_group": "Fm-3m", "property": "lattice thermal conductivity", "of": {"temperature_K": 600}, "method": {"name": "the phonons' Boltzmann equation with three-phonon, four-phonon and isotope scattering, and wave-like tunnelling between branches, on forces from r²SCAN+rVV10", "program": "The DFT code, phono3py 4.13 and FourPhonon 1.3, with our own scripts for the force constants", "known_error": "In our tests near 300 K, some in PBEsol, crystals that were too anharmonic for this method or had imaginary modes came out at 0.3 to 4 times the measured value."}, "notes": ["Wavevectors q are in the reciprocal axes of the conventional cell.", "The remaining notes are on the crystal's structure and ground state.", "The gap in r²SCAN+rVV10 is typically 20 to 30% too narrow, by our tests."], "caution": "Some of these results are doubtful; see the notes after them.", "structure": {"cell": {"a": 6.691}, "sites": [["Rb", "8c", 0.25, 0.25, 0.25], ["O", "4a", 0, 0, 0]], "relaxed_in": "r²SCAN+rVV10", "starting_structure": "a measured one from the Crystallography Open Database"}, "values": {"conductivity_W_per_m_K": null}, "ground_state": {"method": "r²SCAN+rVV10", "program": "dft", "energy_above_hull_meV_per_atom": 0, "magnetic_order": "none"}, "notes_on_the_results": {"notes": ["The conductivity isn't settled, since in displacements as large as thermal motion's at 600 K the cubic forces are 34.5% of the harmonic ones, and we trust force constants of the lattice at rest only up to 30%. The fitted force constants give no imaginary phonon.", "Its phonons' widths are on average 17.6% of their frequencies, counting none as over 100%, where we trust this perturbation theory only up to 8%. Without four-phonon scattering, whose calculated rates are unsure once they are so high, the mean width would be 11.4%. The solution itself came to 1.46 W/(m K), as a mean over directions. That and the figures below may be far off, and count as no values. In our tests, crystals that were too anharmonic mostly came out at 0.4 to 0.9 times their measured conductivities, but CuI at 4 times. The force constants were fitted to the forces in 70 randomly displaced supercells, with Born charges found by perturbation theory with r²SCAN.", "The heat capacity is 1.64 MJ/(m³ K). In displacements as large as classical thermal motion's, the cubic forces are 34% of the harmonic ones. The strongest bonds set that figure, which says little of a loosely held atom. Over all the modes, most of which carry little heat, the phonons' widths are on average 17.6% of their frequencies, and would be 11.4% without four-phonon scattering. Four-phonon collisions make 33% of the scattering of those that carry the heat.", "Half of the heat is carried by phonons below 57 cm⁻¹, and nine tenths below 108, in a spectrum that reaches 313 and whose widest gap runs from 142 to 166. Half is carried by free paths of over 2.6 nm, in modes that hold 6.7% of the heat capacity. Half is carried by phonons that are faster than 2.3 km/s, and half by those that live longer than 1.1 ps. These medians follow whichever modes still carry the heat, so more scattering can raise them.", "By frequency, in steps of 20 cm⁻¹ from zero, the shares of the heat are 9, 20, 28, 21, 9, 7 and 3%, with 4% above 140. By branch, counted from the lowest at each wavevector, the first 6 carry 22, 32, 29, 8, 3 and 2%, and the other 3 together 4%.", "These are the 8 modes with the largest shares of the heat on this mesh of 4,913 wavevectors, each with its number of equivalent wavevectors, its frequency, speed and lifetime, and their joint share: branch 3 at q = (1/17, 1/17, 1/17), ×8, 15 cm⁻¹, 3.0 km/s, 18 ps, 2.1%; branch 3 at q = (3/17, 1/17, 1/17), ×24, 36 cm⁻¹, 3.9 km/s, 4.6 ps, 1.9%; branch 3 at q = (2/17, 0, 0), ×6, 24 cm⁻¹, 4.0 km/s, 9.9 ps, 1.5%; branch 2 at q = (5/17, 3/17, 1/17), ×48, 37 cm⁻¹, 3.0 km/s, 3.0 ps, 1.4%; branch 2 at q = (3/17, 1/17, 1/17), ×24, 17 cm⁻¹, 2.5 km/s, 7.0 ps, 1.2%; branch 1 at q = (1/17, 1/17, 1/17), ×8, 11 cm⁻¹, 2.2 km/s, 17 ps, 1.1%; branch 2 at q = (1/17, 1/17, 1/17), ×8, 11 cm⁻¹, 2.2 km/s, 17 ps, 1.1%; branch 2 at q = (4/17, 2/17, 0), ×24, 26 cm⁻¹, 3.1 km/s, 4.4 ps, 1.1%. The modes nearest Γ also stand for the longer waves that the mesh misses, so their shares, and those of the lowest frequencies, depend on the mesh. The four-phonon rates are sampled at random, so the lifetime and share of a mode that is scattered mostly that way can be far off.", "It would be 45% higher without four-phonon scattering, the same with one isotope of each element, and 1% lower by relaxation times, which treat every collision as resisting the flow. Tunnelling between modes gives 17% of it, or 0.25 W/(m K), which is left out of the shares of the heat above. Our own correction for the longest sound waves, which phono3py's mesh samples poorly, gives 3% of the conductivity. In grains of 100 nm, whose walls scatter every phonon, it is 1.38 W/(m K), or 95% as much. That includes 0.25 W/(m K) of tunnelling, which was calculated again with the walls' scattering added to the modes' widths. Of the heat in those grains, tunnelling aside, half is carried below 58 cm⁻¹ and nine tenths below 110, and the lowest three branches carry 82%. Tunnelling isn't calculated again for the mean values without four-phonon scattering and with one isotope of each element, but is held at 0.25 W/(m K).", "By the fitted force constants, the lowest optical mode at Γ is 113 cm⁻¹, with 100% of its kinetic energy on Rb; and the lowest mode of the waves that double the cell, at X, is 33 cm⁻¹, moving the atoms mostly along the wavevector, with 100% of its kinetic energy on Rb. Under 40 cm⁻¹ the fit can be off by tens of cm⁻¹, and can hide a weak instability. A mode can be low because its atoms are heavy, so these shares needn't show which atom is held most loosely.", "At 600 K its phonons are strongly damped. Heat then also shifts their frequencies, which is left out, and can change the value by a third or more.", "A separate calculation of its harmonic spectrum, by frozen waves, found no imaginary mode at its own wavevectors."]}, "run_times": {"this_property": ["Drawing of randomly displaced supercells: 1 s on 4 vCPUs (AMD EPYC).", "r²SCAN+rVV10 single point, 52 runs: from 10 s (18 atoms, 12 k-points) to 21 s (30 atoms, 2×2×2 k-mesh) on 4 vCPUs (AMD EPYC), summing to 14 min.", "r²SCAN+rVV10 single point, 22 runs: from 6 s (27 atoms, 12 k-points) to 19 s (30 atoms, 30 k-points) on 16 vCPUs (AMD EPYC), summing to 3.8 min.", "r²SCAN DFPT permittivity and Born charges with their ground state (3 atoms, 6×6×6 k-mesh, further k-points of its own for the field's response): 7 s on 4 vCPUs (AMD EPYC).", "phono3py and FourPhonon, phonon Boltzmann transport with three-phonon scattering and randomly sampled four-phonon processes, after a fit of force constants to given forces (3 atoms, 4,913 three-phonon q-points): 76 s on 16 vCPUs (Intel Xeon).", "Together these used 2.3 vCPU-hours."]}}